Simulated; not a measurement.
{"formula": "BaMn3(BO3)4", "space_group": "R32", "property": "relaxed structure and formation energy", "method": {"name": "r²SCAN+U (U = 1.7 eV on Mn)", "program": "dft", "known_error": "On oxides and halides with a U in our tests, it missed measured formation enthalpies by 0.03 eV per atom and volumes by 1% on average. Its competing phases and elements may have used any of our builds. Put on one zero, their energies agreed within 0.13 meV per atom in nine of ten, but about one magnetic run in fifty ended in another state."}, "notes": ["A learned potential took the relaxation's first steps, and DFT finished it. No distortion of lower symmetry was looked for, except any that an order of spins or orbitals brings, so the crystal may be unstable against one.", "The hull is built from a list of measured and predicted phases of these elements, in the same method. Most of those were relaxed by a learned potential and then loosely by DFT, which in a few left the potential's cell as it was.", "The energies of the metals with a U, and of O₂, F₂ and Cl₂, each have a shift that is fitted to measured formation enthalpies.", "The states at the Fermi level are averaged over about 0.1 eV.", "A label such as B1 counts that element's sites, in the structure's order.", "The formation energy is relative to bcc Ba, Mn's fitted energy, α-rhombohedral B and O₂'s fitted energy.", "Our list of phases has no other structure of this formula, so none was compared.", "r²SCAN+U can choose the wrong magnetic order, or give one to a crystal that really has none."], "caution": "Some of these results are doubtful; see the notes after them.", "structure": {"cell": {"a": 9.583, "c": 7.875}, "sites": [["Ba", "3a", 0, 0, 0], ["Mn", "9d", 0.5516, 0, 0], ["B", "3b", 0, 0, 0.5], ["B", "9e", 0.4411, 0, 0.5], ["O", "9e", 0.5884, 0, 0.5], ["O", "9e", 0.8556, 0, 0.5], ["O", "18f", 0.0273, 0.2207, 0.207]], "relaxed_in": "r²SCAN+U (U = 1.7 eV on Mn)", "before_relaxation": {"source": "a calculated one from the Alexandria database", "space_group": "R32", "cell": {"a": 9.712, "c": 8.061}, "sites": [["Ba", "3a", 0, 0, 0], ["Mn", "9d", 0.5509, 0, 0], ["B", "3b", 0, 0, 0.5], ["B", "9e", 0.442, 0, 0.5], ["O", "9e", 0.5886, 0, 0.5], ["O", "9e", 0.8568, 0, 0.5], ["O", "18f", 0.0246, 0.2184, 0.2069]]}}, "values": {"formation_energy_eV_per_atom": -2.426, "energy_above_hull_meV_per_atom": 94, "band_gap_eV": 0.0, "states_at_fermi_level_per_eV_per_atom": 0.14, "unenhanced_sommerfeld_coefficient_mJ_per_K2_per_mol_of_atoms": 0.32, "density_g_per_cm3": 4.27, "volume_Å3_per_atom": 10.44, "magnetic_order": "ferromagnetic", "kind_of_order_is_decided_in_this_method": true, "net_moment_μB_per_formula_unit": 11.0, "dimensions_of_bonding": 3, "is_polar": false, "nearest_neighbours_Å": {"B–O": 1.36, "Mn–O": 1.88, "Ba–O": 2.58}, "neighbours": {"Ba": "6 O at 2.58 Å [BaO₆ trigonal prism; 6 more O at 3.18 Å]", "Mn": "6 O (2 at 1.88, 2 at 2.05 and 2 at 2.08 Å) [MnO₆ octahedron, uneven bonds, angles 77 to 96°]", "B1 and B2": "3 O at 1.36 to 1.41 Å", "O1 and O2": "1 B at 1.38 to 1.41 Å and 2 Mn at 2.05 to 2.08 Å", "O3": "1 B at 1.36 Å, 1 Mn at 1.88 Å (B–O–Mn 141°) and 1 Ba at 2.58 Å"}, "shortest_distances_of_other_pairs_Å": {"Mn–Mn": 3.25, "Ba–Mn": 3.85}, "lowest_mixture_of_other_formulas": [{"formula": "Ba2B10O17", "space_group": "P-1", "share_of_atoms": 0.311, "formation_energy_eV_per_atom": -2.855, "structure_is_from": "the Materials Project"}, {"formula": "BaB4O7", "space_group": "Pnma", "share_of_atoms": 0.243, "formation_energy_eV_per_atom": -2.893, "structure_is_from": "the Materials Project"}, {"formula": "Mn7BO12", "space_group": "I4_1/acd", "share_of_atoms": 0.238, "formation_energy_eV_per_atom": -2.103, "structure_is_by_analogy": true}, {"formula": "BaMn8O16", "space_group": "P-1", "share_of_atoms": 0.208, "formation_energy_eV_per_atom": -2.064, "structure_is_by_analogy": true}], "energy_above_that_mixture_meV_per_atom": 94}, "notes_on_the_results": {"notes": ["Through its 6 O, Ba shares corners with 6 Mn and 6 B. Through its 6 O, Mn shares edges with 2 Mn, and corners with 2 Ba and 6 B. Through its 3 O, B1 shares corners with 6 Mn. Through its 3 O, B2 shares corners with 2 Ba and 4 Mn.", "Occupations of the d shells' natural orbitals, out of 1 for each spin, with U = 1.7 eV on Mn: Mn, majority 0.99 × 3, 0.84, 0.49 and minority 0.23, 0.18, 0.08, 0.07 × 2.", "The electrons with a U may settle in several states, and this is the lowest that a search found in this cell.", "The crystal comes out as a metal with its U, which suits insulators: a U favours moments, and an order of charges or orbitals that would open a gap can be missed."]}, "run_times": {"relaxation_and_ground_state": ["The learned potential PET-OMat, first guess at the structure, which DFT may not use (20 atoms): 14 s on 4 vCPUs (AMD EPYC).", "r²SCAN+U single point, 7 runs (20 atoms, spin-polarised): from 8 s (3×3×3 k-mesh, light settings) to 28 s (128 k-points, light settings) on 4 vCPUs (AMD EPYC), summing to 2.2 min.", "r²SCAN+U single point, 17 runs (spin-polarised): from 8 s (40 atoms, 50 k-points, light settings) to 2.3 min (40 atoms, 240 k-points) on 16 vCPUs (AMD EPYC), summing to 12 min.", "r²SCAN+U search for the lowest filling of the orbitals, 3 runs (spin-polarised, light settings): from 10 s (20 atoms, 3×3×3 k-mesh) to 64 s (40 atoms, 9 k-points) on 4 vCPUs (AMD EPYC), summing to 90 s.", "r²SCAN+U relaxation, 6 runs (spin-polarised): from 35 s (20 atoms, 176 k-points, 6 steps) to 6.5 min (40 atoms, 108 k-points, 22 steps) on 16 vCPUs (AMD EPYC), summing to 17 min.", "r²SCAN+U single point with band energies, 2 runs (20 atoms, 8×8×8 k-mesh, spin-polarised): 26 s (bands at 16 k-points) and 68 s (bands at 164 k-points) on 16 vCPUs (AMD EPYC).", "Together these used 8.2 vCPU-hours."]}}